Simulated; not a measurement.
{"formula": "TiTaNbPd", "space_group": "F-43m", "property": "orbital make-up of the electronic states", "method": {"name": "r²SCAN, with Löwdin's projections of the states", "program": "our DFT code", "known_error": "In our tests on 61 crystals, our DFT code and VASP agreed within 0.05 eV on a centre and 1 point on a share nine times in ten, but another choice of orbitals often changes a share by 10 to 60% of itself, and typically moves a centre by 0.1 eV, or by 0.3 for an early metal's d and 0.7 for a metal's p."}, "notes": ["Our DFT code projects the states on free atoms' orbitals, made orthogonal by Löwdin's method, and our own script averages over energy, so counts and shares are approximate.", "A shell's centre is the mean energy of the middle 80% of its filled states, over all its element's atoms, and its marks are the means around their 10% and 90% points. Its count includes its share of the bonds, so a formally empty shell has one too.", "Energies are from the Fermi level, and states are counted down to −12 eV, or −17 for Ti 3d, Ta 5d and Nb 4d. A shell may have gaps between its marks, so its centre is a mean and needn't be a level. Weight in a distant band can pull a mark far out, and the centre too.", "Densities of states are of both spins, and are converged to about 5%, except beside narrow peaks and in dips. Those at the Fermi level are averaged over about 0.1 eV, so beside a steep edge they take in its tail.", "The rest of the states lies in shells that aren't named, such as most elements' outer s, or in no orbital, as between the atoms. Most metals' empty p shells aren't projected on, so their neighbours' counts and shares take in part of that weight.", "These states are calculated without spin–orbit coupling, which would split Ta 5d."], "structure": {"cell": {"a": 6.418}, "sites": [["Ti", "4a", 0, 0, 0], ["Ta", "4b", 0.5, 0.5, 0.5], ["Nb", "4c", 0.25, 0.25, 0.25], ["Pd", "4d", 0.75, 0.75, 0.75]], "relaxed_in": "r²SCAN", "starting_structure": "a calculated one from the Alexandria database"}, "values": {"filled_shells": {"Ti 3d": {"electrons_per_atom": 2.8, "centre_eV": -1.65, "lower_mark_eV": -4.4, "upper_mark_eV": -0.4}, "Ta 5d": {"electrons_per_atom": 3.9, "centre_eV": -2.22, "lower_mark_eV": -4.6, "upper_mark_eV": -0.6}, "Nb 4d": {"electrons_per_atom": 4.7, "centre_eV": -1.59, "lower_mark_eV": -4.3, "upper_mark_eV": -0.5}, "Pd 4d": {"electrons_per_atom": 9.1, "centre_eV": -4.24, "lower_mark_eV": -4.9, "upper_mark_eV": -2.4}}, "states_at_the_fermi_level_per_eV_per_atom": 0.48, "mean_states_per_eV_per_atom_in_ranges_from_the_fermi_level": {"−1.5 to 0 eV": 1.25, "−0.3 to 0 eV": 0.53, "0 to 0.3 eV": 0.55, "0 to 1.5 eV": 0.96}, "shares_at_the_fermi_level_percent": {"Ti 3d": 26, "Ta 5d": 22, "Nb 4d": 20, "Pd 4d": 15, "the rest": 18}, "states_at_the_fermi_level_per_eV_per_atom_of_its_element": {"Ti 3d": 0.49, "Ta 5d": 0.42, "Nb 4d": 0.37, "Pd 4d": 0.28}}, "ground_state": {"method": "r²SCAN", "program": "our DFT code", "energy_above_hull_meV_per_atom": 103, "magnetic_order": "none"}, "notes_on_the_results": {"notes": ["Within 1.5 eV of the Fermi level the density of states, per eV and atom and averaged over about 0.1 eV, is highest (2.11) at −1.15 eV. It stays above half of that from −1.38 to −0.38 eV. Within 1.5 eV of the Fermi level it is lowest (0.47) at −0.10 eV."]}, "run_times": {"this_property": ["Our DFT code, r²SCAN single point with density of states (4 atoms, 10×10×10 k-mesh, 18×18×18 k-mesh for the density of states): 35 s on 4 vCPUs (Intel Xeon)."]}}